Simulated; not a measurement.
{"formula": "Sm2Si2O7", "space_group": "P2_1/c", "property": "band gap", "method": {"name": "HSE06, without phonons or spin–orbit coupling", "program": "our DFT code"}, "notes": ["Real 4f levels can lie within the gap, and absorb light below it.", "Coordinates of k are in the reciprocal axes of the conventional cell.", "The remaining notes are on the crystal's structure and ground state.", "The measured crystal that matches it was made under high pressure, and may be only metastable at normal pressure.", "Sm is calculated as trivalent, with its 4f electrons held in the core, so their moment and levels are left out. Its PAW file is pslibrary's, regenerated with an added f projector that was set by agreement with VASP.", "Sm's empty 4f level may really lie below the conduction band, and narrow the gap."], "values": {"band_gap_eV": 6.5, "gap_type": "direct", "valence_top_at": "zone-boundary point k = (0.5, 0, 0)", "conduction_bottom_at": "zone-boundary point k = (0.5, 0, 0)", "least_direct_gap_eV": 6.5}, "structure": {"cell": {"a": 6.598, "b": 6.68, "c": 12.616, "beta": 107.96}, "sites": [["Sm", "4e", 0.029, 0.107, 0.3616], ["Sm", "4e", 0.355, 0.1832, 0.1565], ["Si", "4e", 0.2075, 0.5746, 0.3909], ["Si", "4e", 0.396, 0.6746, 0.085], ["O", "4e", 0.0026, 0.7198, 0.3339], ["O", "4e", 0.1617, 0.1084, 0.9621], ["O", "4e", 0.2234, 0.009, 0.5488], ["O", "4e", 0.2932, 0.5054, 0.2891], ["O", "4e", 0.2965, 0.6703, 0.654], ["O", "4e", 0.3772, 0.0863, 0.3424], ["O", "4e", 0.4051, 0.7148, 0.4691]], "relaxed_in": "r²SCAN", "starting_structure": "a measured one from the Crystallography Open Database"}, "ground_state": {"method": "r²SCAN", "program": "our DFT code", "energy_above_hull_meV_per_atom": 0, "band_gap_eV": 5.35, "magnetic_order_without_4f_moments": "none"}, "notes_on_the_results": {"on_the_method": {"known_error": "In our tests on 19 crystals other than halides to which it gave over 6 eV, HSE06 missed the measured gap, mostly an edge of absorption, by 0.65 eV on average, and was usually too narrow."}}, "run_times": {"this_property": ["Our DFT code, HSE06 single point with band energies (44 atoms, 12 k-points, bands at 6 k-points): 9.9 min on 16 vCPUs (Intel Xeon Platinum 8488C)."]}}